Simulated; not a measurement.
{"formula": "KLaSe2", "space_group": "R-3m", "property": "Bader charges", "method": {"name": "r²SCAN+rVV10, with Bader's analysis of the density", "program": "our DFT code", "known_error": "In our tests on over 100 crystals, our DFT code's and VASP's mean charges of an element differed by 0.01 e in the median, and by about 0.3 e at most, in perchlorates, where our DFT code's match a calculation with all the electrons."}, "notes": ["A Bader charge is not an oxidation state: in a salt it's usually smaller, and in an alloy it also counts how the atoms share the space.", "Our own script averages the atoms' charges, and gives any maximum of the density on a bond between two like atoms of a non-metal or metalloid to those atoms.", "The remaining notes are on the crystal's structure and ground state.", "The gap in r²SCAN+rVV10 is typically 20 to 30% too narrow, by our tests."], "values": {"mean_charges_e": {"K": 0.8, "La": 1.86, "Se": -1.33}, "mean_basin_volumes_Å3": {"K": 21.8, "La": 22.4, "Se": 41.5}}, "structure": {"cell": {"a": 4.417, "c": 22.6}, "sites": [["K", "3a", 0, 0, 0], ["La", "3b", 0, 0, 0.5], ["Se", "6c", 0, 0, 0.2386]], "relaxed_in": "r²SCAN+rVV10", "starting_structure": "a calculated one, made by putting other elements into a structure from the Materials Project or the Crystallography Open Database and relaxing it with the learned potential PET-OMat"}, "ground_state": {"method": "r²SCAN+rVV10", "program": "our DFT code", "energy_above_hull_meV_per_atom": 0, "magnetic_order": "none"}, "run_times": {"this_property": ["Our DFT code, r²SCAN+rVV10 single point with Bader charges (4 atoms, 338 k-points): 15 s on 4 vCPUs (Intel Xeon)."]}}